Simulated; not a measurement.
{"formula": "BaSnO3", "space_group": "Pm-3m", "property": "band gap under pressure", "method": {"name": "r²SCAN, from cells of slightly less and more volume with the shape and atoms relaxed, at 0 K", "program": "dft", "known_error": "In our tests of r²SCAN on nine mostly stiff crystals without moments, the gap's dE/d ln V was on average 1.0 eV from the measured one and its dE/dP 7 meV per GPa, though a soft crystal's error per GPa can be many times that."}, "notes": ["The slopes leave out spin–orbit coupling, which can change them.", "The remaining notes are on the crystal's structure and ground state.", "The gap of an oxide of Zn, Cd, In or tetravalent Sn in r²SCAN is often half the real one."], "values": {"gap_slope_with_pressure_meV_per_GPa": 82.1, "gap_slope_with_log_volume_eV": -13.0, "least_direct_gap_slope_with_log_volume_eV": -12.7, "hydrostatic_bulk_modulus_GPa": 159}, "measured": ["The measured bulk modulus is 176 GPa, at room temperature, by x-ray diffraction under pressure, on a powder (Phelan et al., Journal of Solid State Chemistry, 2018).", "A bulk modulus that is fitted to volumes under pressure depends on how fast the fit lets it rise with pressure, and can be off by several per cent. At room temperature it also tends to lie below its value at 0 K.", "Measured: bulk modulus 145.87 GPa (cubic, ceramic, 298 K, about 95% dense, derived from measured E and G).", "Measured: bulk modulus 145.8 GPa (polycrystal, 95% dense, ultrasonic pulse-echo).", "Measured: bulk modulus 145.87 GPa (ceramic, 298 K, 95% dense, derived from measured E and G)."], "structure": {"cell": {"a": 4.131}, "sites": [["Ba", "1a", 0, 0, 0], ["Sn", "1b", 0.5, 0.5, 0.5], ["O", "3c", 0, 0.5, 0.5]], "relaxed_in": "r²SCAN", "starting_structure": "a calculated one from the Open Quantum Materials Database"}, "ground_state": {"method": "r²SCAN", "program": "dft", "energy_above_hull_meV_per_atom": 0, "band_gap_eV": 1.57, "band_gap_with_spin_orbit_eV": 1.57, "magnetic_order": "none"}, "notes_on_the_results": {"notes": ["With 2% less and more volume (steps of 0.02 in ln V), and the shape and atoms relaxed, the pressure changes by +3.32 and −3.02 GPa, which is a bulk modulus of 159 GPa.", "The r²SCAN gap changes by +264 meV when squeezed and by −257 meV when stretched, so dE/d ln V is −13.02 eV and dE/dP is 82.1 meV per GPa.", "The least direct gap changes by +257 meV when squeezed and by −251 meV when stretched, so its dE/d ln V is −12.69 eV and its dE/dP is 80.0 meV per GPa.", "The remaining notes are on the crystal's structure and ground state.", "The crystal's relaxation began in space group Imma with 10 atoms in the primitive cell, and ended within 0.03 Å of the higher symmetry of space group Pm-3m."]}, "run_times": {"this_property": ["r²SCAN relaxation in a fixed cell, 3 runs (5 atoms, 9×9×9 k-mesh, 1 step): 7 to 8 s each on 4 vCPUs (AMD EPYC), summing to 22 s.", "r²SCAN single point with band energies, 3 runs (5 atoms, 128 k-points, bands at 20 k-points): 6 s each on 4 vCPUs (AMD EPYC), summing to 18 s.", "Together these used 2.7 vCPU-minutes."]}}